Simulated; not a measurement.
{"formula": "CaCo3Si2", "space_group": "P6/mmm", "property": "surface energy and work function", "of": {"face": "(1 1 -2 1)", "terminations": ["CaCo2Si2, with Co at 1.04 Å beneath it as cut", "Co, with CaCo2Si2 at 1.04 Å beneath it as cut"]}, "method": {"name": "r²SCAN on a slab", "program": "dft"}, "notes": ["The slab's two sides differ, so its energy and stress are their means, and any pair of numbers is in the order of the terminations.", "The slab is bare and stoichiometric. A learned potential (PET-OMat) chose its cut and starting positions, from which r²SCAN relaxed it, with its middle held.", "The remaining notes are on the crystal's structure and ground state.", "r²SCAN puts the magnetic metals Cr, Fe and Co too low in energy beside many of their compounds, so one that has been made can seem unstable, most of all where that element is among its competing phases.", "r²SCAN can give a metal moments that are too large, or that the real one lacks, and can choose the wrong order."], "caution": "Some of these results are doubtful; see the notes after them.", "structure": {"cell": {"a": 5.172, "c": 3.512}, "sites": [["Ca", "1a", 0, 0, 0], ["Co", "3g", 0.5, 0, 0.5], ["Si", "2c", "1/3", "2/3", 0]], "relaxed_in": "r²SCAN", "starting_structure": "a calculated one from the Alexandria database", "slab": {"atoms": 60, "thickness_A": 10.4, "surface_cell": {"a": 8.74, "b": 8.92, "gamma": 89.5}}}, "values": {"mean_surface_energy_J_per_m2": null, "work_function_eV": null}, "ground_state": {"method": "r²SCAN", "program": "dft", "energy_above_hull_meV_per_atom": 86, "magnetic_order": "antiferromagnetic"}, "notes_on_the_results": {"notes": ["The slab, or the cell that it's set against, may not have kept the crystal's state of spins and orbitals. So its figures are unreliable, and none is given as a value.", "The cut breaks 20.5 Ca–Co (3.11 to 3.14 Å), 15.4 Co–Si (2.30 to 2.31 Å), 10.3 Ca–Si (2.97 to 3.02 Å), 10.3 Co–Co (2.56 to 2.60 Å) and 2.6 Ca–Ca (3.51 Å) bonds per nm², for the two new faces together.", "The remaining notes are on the crystal's structure and ground state.", "In its magnetic order, a distortion strains the crystal by up to 0.9%, which is averaged out in the structure that is given."], "on_the_method": {"known_error": "None applies, since it gives no value."}}, "run_times": {"this_property": ["The learned potential PET-OMat, first guess at the structure, which DFT may not use (12 atoms): 7 s on 4 vCPUs (AMD EPYC).", "The learned potential PET-OMat, screening and relaxations of candidate slabs, 3 runs (at most 96 atoms): from 1.9 min (1 face) to 5.8 min (11 faces) on 16 vCPUs, summing to 9.8 min.", "r²SCAN relaxation in a fixed cell, 6 runs (spin-polarised, cell with vacuum): from 2.0 min (36 atoms, 48 k-points, 5 steps) to 21 min (60 atoms, 25 k-points, 7 steps) on 16 vCPUs, summing to 53 min.", "r²SCAN single point, 10 runs (spin-polarised): from 62 s (12 atoms, 1,210 k-points) to 14 min (60 atoms, 49 k-points, cell with vacuum) on 16 vCPUs, summing to 48 min.", "Together these used 30 vCPU-hours.", "These runs were for 6 cuts of its faces together."]}}